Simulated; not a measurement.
{"formula": "Zr5Ga2Sb2", "space_group": "Cmce", "property": "plasma frequency and Fermi velocity", "method": {"name": "r²SCAN", "program": "The DFT code and BoltzTraP2 26.3.1", "known_error": "In our tests on 28 metals, its plasma frequencies missed the measured ones by 13% in the median and were mostly too high, most of all in the magnets Fe and FeSn, at 1.7 and 2.6 times the measured."}, "notes": ["BoltzTraP2 interpolated the bands from 654 irreducible k-points. The sums over the Fermi surface are at 300 K, without spin–orbit coupling. The plasma frequency is Drude's, unscreened. All electrons are taken to have one mean free path λ, which isn't calculated. Correlations that make electrons heavier are left out."], "structure": {"cell": {"a": 14.273, "b": 7.424, "c": 7.357}, "sites": [["Zr", "4a", 0, 0, 0], ["Zr", "16g", 0.1271, 0.1679, 0.33], ["Ga", "8f", 0, 0.1275, 0.6263], ["Sb", "8d", 0.207, 0, 0]], "relaxed_in": "r²SCAN", "starting_structure": "a calculated one from the Alexandria database"}, "values": {"plasma_frequency_eV": 2.24, "rms_fermi_velocity_1e5_m_per_s": 2.44, "resistivity_times_mean_free_path_1e-16_ohm_m2": 25.4, "lowest_plasma_frequency_eV": 2.13, "highest_plasma_frequency_eV": 2.42, "resistivity_times_mean_free_path_along_best_axis_1e-16_ohm_m2": 22.1, "resistivity_times_mean_free_path_along_worst_axis_1e-16_ohm_m2": 27.6}, "ground_state": {"method": "r²SCAN", "program": "dft", "energy_above_hull_meV_per_atom": 26, "magnetic_order": "none"}, "notes_on_the_results": {"notes": ["The plasma frequency is 2.42 eV along c, 2.14 along b and 2.13 along a, with a root mean square of 2.24. On their own k-mesh, these sums have 0.70 states per eV and atom at the Fermi level.", "The resistivity times λ is 22.1 × 10⁻¹⁶ Ω m² along c, 27.4 along b and 27.6 along a, with a harmonic mean of 25.4."]}, "run_times": {"this_property": ["r²SCAN single point with band energies, 7 runs (18 atoms, 128 k-points): from 15 s (bands at 42 k-points) to 84 s (bands at 654 k-points) on 16 vCPUs (AMD EPYC), summing to 6.2 min.", "BoltzTraP2, band interpolation and Boltzmann transport, 4 runs (18 atoms): from 2 s (9 bands, 42 irreducible k-points) to 4 s (10 bands, 654 irreducible k-points) on 4 vCPUs, summing to 12 s.", "Together these used 1.7 vCPU-hours."]}}